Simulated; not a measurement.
{"formula": "TaWO5", "space_group": "C2/c", "property": "infrared spectrum", "method": {"name": "r²SCAN+U (U = 3 eV on W), from the harmonic vibrations at Γ and the Born charges, with those charges from Berry phases, and with the electronic permittivity in HSE06", "program": "dft", "known_error": "In our tests of r²SCAN on 200 measured infrared and Raman lines of 41 crystals, half of the frequencies were within 1.6% and nine in ten within 7%, soft ones worst, but no intensity was compared with a measurement; none of those tests was on a magnet."}, "notes": ["In our tests HSE06's electronic permittivity was 5% below the measured one in MnO, and 7 to 25% below PBEsol+U's in four oxides.", "By symmetry, the optical modes are 8Ag + 10Bg, seen in Raman spectra alone; and 10Au + 11Bu, seen in infrared spectra alone.", "Only a few kinds of bond are examined in naming a mode's motion, so it may also stretch others.", "The lines are at their harmonic, transverse frequencies, and a negative one is imaginary. Stability away from Γ wasn't calculated. Intensities are areas, averaged over directions and for a mole of the formula as it's written. A relative one has the largest as 100, and is null where symmetry forbids the line. Brackets give the direction of the field that is absorbed. Only the main shares of the kinetic energy are given.", "The values leave out spin–orbit coupling.", "The remaining notes are on the crystal's structure and ground state.", "The gap in r²SCAN+U may be too narrow, but a U on Mo or W can also open a gap in a crystal that is really a metal.", "The magnetic orders were compared without spin–orbit coupling, which is strong on W, and can change which is lowest.", "r²SCAN+U can choose the wrong magnetic order, or give one to a crystal that really has none.", "A U can give moments to a compound with one d electron that really has none, as it does the metal SrVO₃, and VO₂, whose ions really pair."], "caution": "Some of these results are doubtful; see the notes after them.", "structure": {"cell": {"a": 8.41, "b": 6.267, "c": 7.117, "beta": 114.77}, "sites": [["Ta", "4e", 0, 0.4714, 0.25], ["W", "4a", 0, 0, 0], ["O", "4e", 0, 0.1437, 0.25], ["O", "8f", 0.0148, 0.3159, 0.9545], ["O", "8f", 0.244, 0.0287, 0.6309]], "relaxed_in": "r²SCAN+U (U = 3 eV on W)", "starting_structure": "a calculated one from the Alexandria database"}, "values": {"infrared_active_lines": 21, "strongest_line_cm-1": null, "as_calculated_for_the_unstable_structure": {"strongest_line_cm-1": null, "its_intensity_km_per_mol": null, "total_intensity_km_per_mol": 15428, "highest_polar_longitudinal_frequency_cm-1": 994, "lines": [{"frequency_cm-1": -80, "symmetry": "Bu (⊥ b)", "relative_intensity": 100, "raman_active": false, "kinetic_energy": "O 79%, Ta 17%"}, {"frequency_cm-1": 96, "symmetry": "Bg", "relative_intensity": null, "raman_active": true, "kinetic_energy": "O 97%"}, {"frequency_cm-1": 107, "symmetry": "Bu (⊥ b)", "relative_intensity": 2, "raman_active": false, "kinetic_energy": "W 48%, Ta 36%, O 15%"}, {"frequency_cm-1": 117, "symmetry": "Bg", "relative_intensity": null, "raman_active": true, "kinetic_energy": "Ta 74%, O 26%"}, {"frequency_cm-1": 135, "symmetry": "Bg", "relative_intensity": null, "raman_active": true, "kinetic_energy": "O 96%"}, {"frequency_cm-1": 146, "symmetry": "Ag", "relative_intensity": null, "raman_active": true, "kinetic_energy": "Ta 89%"}, {"frequency_cm-1": 148, "symmetry": "Bu (⊥ b)", "relative_intensity": 0, "raman_active": false, "kinetic_energy": "W 53%, O 29%, Ta 18%"}, {"frequency_cm-1": 149, "symmetry": "Au (∥ b)", "relative_intensity": 7, "raman_active": false, "kinetic_energy": "O 82%, W 16%"}, {"frequency_cm-1": 167, "symmetry": "Au (∥ b)", "relative_intensity": 13, "raman_active": false, "kinetic_energy": "W 58%, O 42%"}, {"frequency_cm-1": 178, "symmetry": "Ag", "relative_intensity": null, "raman_active": true, "kinetic_energy": "O 92%"}, {"frequency_cm-1": 187, "symmetry": "Bu (⊥ b)", "relative_intensity": 13, "raman_active": false, "kinetic_energy": "O 76%, W 23%"}, {"frequency_cm-1": 211, "symmetry": "Au (∥ b)", "relative_intensity": 2, "raman_active": false, "kinetic_energy": "W 84%, O 16%"}, {"frequency_cm-1": 211, "symmetry": "Bg", "relative_intensity": null, "raman_active": true, "kinetic_energy": "Ta 91%"}, {"frequency_cm-1": 214, "symmetry": "Bu (⊥ b)", "relative_intensity": 5, "raman_active": false, "kinetic_energy": "O 82%"}, {"frequency_cm-1": 235, "symmetry": "Au (∥ b)", "relative_intensity": 5, "raman_active": false, "kinetic_energy": "O 53%, W 30%, Ta 17%"}, {"frequency_cm-1": 247, "symmetry": "Au (∥ b)", "relative_intensity": 2, "raman_active": false, "kinetic_energy": "O 91%"}, {"frequency_cm-1": 286, "symmetry": "Bu (⊥ b)", "relative_intensity": 4, "raman_active": false, "kinetic_energy": "O 74%, W 25%"}, {"frequency_cm-1": 289, "symmetry": "Au (∥ b)", "relative_intensity": 0, "raman_active": false, "kinetic_energy": "W 52%, Ta 35%"}, {"frequency_cm-1": 294, "symmetry": "Ag", "relative_intensity": null, "raman_active": true, "kinetic_energy": "O 100%"}, {"frequency_cm-1": 303, "symmetry": "Bu (⊥ b)", "relative_intensity": 1, "raman_active": false, "kinetic_energy": "W 46%, Ta 38%, O 16%"}, {"frequency_cm-1": 349, "symmetry": "Bu (⊥ b)", "relative_intensity": 2, "raman_active": false, "kinetic_energy": "O 98%"}, {"frequency_cm-1": 352, "symmetry": "Bg", "relative_intensity": null, "raman_active": true, "kinetic_energy": "O 92%"}, {"frequency_cm-1": 357, "symmetry": "Ag", "relative_intensity": null, "raman_active": true, "kinetic_energy": "O 100%"}, {"frequency_cm-1": 386, "symmetry": "Bg", "relative_intensity": null, "raman_active": true, "kinetic_energy": "O 82%, Ta 18%"}, {"frequency_cm-1": 403, "symmetry": "Au (∥ b)", "relative_intensity": 0, "raman_active": false, "kinetic_energy": "O 95%"}, {"frequency_cm-1": 416, "symmetry": "Ag", "relative_intensity": null, "raman_active": true, "kinetic_energy": "O 98%"}, {"frequency_cm-1": 446, "symmetry": "Bg", "relative_intensity": null, "raman_active": true, "kinetic_energy": "O 100%"}, {"frequency_cm-1": 511, "symmetry": "Au (∥ b)", "relative_intensity": 37, "raman_active": false, "kinetic_energy": "O 94%", "motion": "stretches Ta–O and W–O"}, {"frequency_cm-1": 539, "symmetry": "Ag", "relative_intensity": null, "raman_active": true, "kinetic_energy": "O 100%", "motion": "stretches Ta–O"}, {"frequency_cm-1": 544, "symmetry": "Bu (⊥ b)", "relative_intensity": 41, "raman_active": false, "kinetic_energy": "O 97%", "motion": "stretches W–O and Ta–O"}, {"frequency_cm-1": 572, "symmetry": "Bu (⊥ b)", "relative_intensity": 62, "raman_active": false, "kinetic_energy": "O 98%", "motion": "stretches W–O and Ta–O"}, {"frequency_cm-1": 590, "symmetry": "Au (∥ b)", "relative_intensity": 3, "raman_active": false, "kinetic_energy": "O 97%", "motion": "stretches Ta–O and W–O"}, {"frequency_cm-1": 675, "symmetry": "Bg", "relative_intensity": null, "raman_active": true, "kinetic_energy": "O 100%", "motion": "stretches W–O and Ta–O"}, {"frequency_cm-1": 691, "symmetry": "Ag", "relative_intensity": null, "raman_active": true, "kinetic_energy": "O 100%", "motion": "stretches Ta–O and W–O"}, {"frequency_cm-1": 697, "symmetry": "Bu (⊥ b)", "relative_intensity": 2, "raman_active": false, "kinetic_energy": "O 99%", "motion": "stretches W–O"}, {"frequency_cm-1": 704, "symmetry": "Bg", "relative_intensity": null, "raman_active": true, "kinetic_energy": "O 100%", "motion": "stretches W–O"}, {"frequency_cm-1": 867, "symmetry": "Au (∥ b)", "relative_intensity": 5, "raman_active": false, "kinetic_energy": "O 98%", "motion": "stretches Ta–O and W–O"}, {"frequency_cm-1": 927, "symmetry": "Bg", "relative_intensity": null, "raman_active": true, "kinetic_energy": "O 99%", "motion": "stretches W–O"}, {"frequency_cm-1": 956, "symmetry": "Ag", "relative_intensity": null, "raman_active": true, "kinetic_energy": "O 100%", "motion": "stretches W–O and Ta–O"}]}}, "ground_state": {"method": "r²SCAN+U", "program": "dft", "energy_above_hull_meV_per_atom": 29, "magnetic_order": "antiferromagnetic"}, "notes_on_the_results": {"notes": ["The mode at 80i cm⁻¹ would give the strongest line if its frequency were real. No line or strength counts as a value, since the structure is unstable.", "The Born charges, as means over directions and each element's atoms, are 7.81 for Ta, 7.68 for W and −3.10 for O. A line's dipole needn't follow from the mean Born charges, since their principal values run from 6.62 to 10.01 for Ta, from 5.09 to 10.08 for W and from −7.80 to −1.18 for O.", "An imaginary frequency means that in r²SCAN+U the crystal would distort along that vibration. Moving the atoms along the vibration at 80i cm⁻¹ would lower the space group to Cc."]}, "run_times": {"this_property": ["r²SCAN+U finite-difference Γ-point phonons with their ground state (28 atoms, 48 k-points, spin-polarised): 23 min on 16 vCPUs (AMD EPYC).", "r²SCAN+U single point with Berry-phase polarisation, 22 runs (28 atoms, 80 k-points, spin-polarised): 83 s to 2.7 min each on 16 vCPUs (AMD EPYC), summing to 51 min.", "HSE06 single point (28 atoms, 16 k-points, spin-polarised): 3.6 min on 16 vCPUs (AMD EPYC).", "HSE06 DFPT permittivity and Born charges with their ground state (28 atoms, 16 k-points, spin-polarised): 26 min on 32 vCPUs (AMD EPYC).", "Together these used 35 vCPU-hours."]}}